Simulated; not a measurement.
{"formula": "Cs2LiScCl6", "space_group": "R-3m", "property": "relaxed structure and formation energy", "method": {"name": "r²SCAN+rVV10", "program": "dft", "known_error": "On compounds with a large volume per atom in our tests, it missed measured formation enthalpies by 0.06 eV per atom and volumes by 1.7% on average. Its competing phases and elements may have used one too. Put on one zero, their energies agreed within 0.13 meV per atom in nine of ten, but about one magnetic run in fifty ended in another state."}, "notes": ["A learned potential took the relaxation's first steps, and DFT finished it. No distortion of lower symmetry was looked for, except any that an order of spins or orbitals brings, so the crystal may be unstable against one.", "The hull is built from a list of measured and predicted phases of these elements, in the same method. Most of those were relaxed by a learned potential and then loosely by DFT, which in a few left the potential's cell as it was.", "In our tests the cohesive energies of 22 transition metals missed by 0.4 eV per atom on average, and a compound carries its elements' errors in proportion.", "A label such as Cs1 counts that element's sites, in the structure's order.", "The formation energy is relative to bcc Cs, bcc Li, hcp Sc (ferromagnetic in r²SCAN+rVV10, unlike the real metal; the moments lower that metal by about 40 meV per Sc atom) and Cl₂ molecules.", "The gap of a halide in r²SCAN+rVV10 is typically 25 to 35% too narrow, by our tests."], "structure": {"cell": {"a": 7.224, "c": 35.647}, "sites": [["Cs", "6c", 0, 0, 0.1261], ["Cs", "6c", 0, 0, 0.2893], ["Li", "6c", 0, 0, 0.4109], ["Sc", "3a", 0, 0, 0], ["Sc", "3b", 0, 0, 0.5], ["Cl", "18h", 0.1588, 0.8412, 0.4583], ["Cl", "18h", 0.1627, 0.8373, 0.0401]], "relaxed_in": "r²SCAN+rVV10", "before_relaxation": {"source": "a measured one from the Crystallography Open Database", "space_group": "R-3m", "cell": {"a": 7.296, "c": 35.989}, "sites": [["Cs", "6c", 0, 0, 0.1264], ["Cs", "6c", 0, 0, 0.2881], ["Li", "6c", 0, 0, 0.4089], ["Sc", "3a", 0, 0, 0], ["Sc", "3b", 0, 0, 0.5], ["Cl", "18h", 0.1569, 0.8431, 0.4588], ["Cl", "18h", 0.1609, 0.8391, 0.0395]]}}, "values": {"formation_energy_eV_per_atom": -2.468, "energy_above_hull_meV_per_atom": 0, "cohesive_energy_eV_per_atom": 3.99, "band_gap_eV": 4.27, "gap_is_direct": true, "least_direct_gap_eV": 4.27, "density_g_per_cm3": 3.28, "volume_Å3_per_atom": 26.85, "magnetic_order": "none", "dimensions_of_bonding": 3, "is_polar": false, "nearest_neighbours_Å": {"Sc–Cl": 2.48, "Li–Cl": 2.52, "Cs–Cl": 3.61}, "neighbours": {"Cs1 and Cs2": "12 Cl at 3.61 to 3.68 Å", "Li": "6 Cl (3 at 2.52 and 3 at 2.61 Å) [LiCl₆ octahedron, angles 83 to 94°]", "Sc1 and Sc2": "6 Cl at 2.48 to 2.49 Å [ScCl₆ octahedron]", "Cl1 and Cl2": "1 Sc at 2.48 to 2.49 Å, 1 Li at 2.52 to 2.61 Å and 4 Cs at 3.61 to 3.68 Å"}, "shortest_distances_of_other_pairs_Å": {"Li–Sc": 3.18}, "lowest_mixture_of_other_formulas": [{"formula": "Cs3Sc2Cl9", "space_group": "R-3c", "share_of_atoms": 0.467, "formation_energy_eV_per_atom": -2.547, "structure_is_from": "the Materials Project"}, {"formula": "Cs3ScCl6", "space_group": "C2/c", "share_of_atoms": 0.333, "formation_energy_eV_per_atom": -2.495, "structure_is_from": "the Materials Project"}, {"formula": "LiCl", "space_group": "Fm-3m", "share_of_atoms": 0.2, "formation_energy_eV_per_atom": -2.126, "structure_is_from": "the Materials Project"}], "energy_above_that_mixture_meV_per_atom": -23}, "measured": ["Measured at an unlisted temperature: a = 7.296 Å and c = 35.989 Å (Reber et al., Inorganic Chemistry 28, 3249, 1989; COD 4344489). The relaxed volume is 2.9% smaller. In the measured cell, the relaxed fractional coordinates put every atom within 0.08 Å of its measured place.", "Measured: volume 27.66 Å³/atom (diffraction)."], "notes_on_the_results": {"notes": ["Through its 6 Cl, Li shares a face with 1 Sc, and corners with 3 Sc. Through its 6 Cl, Sc1 shares corners with 6 Li. Through its 6 Cl, Sc2 shares faces with 2 Li. That count leaves out Cs.", "Another structure of this formula, one from the Materials Project in space group Fm-3m, lies 2 meV per atom above the crystal, which counts as a tie, and its volume is about 2% smaller.", "The relaxed crystal is itself among the listed phases, one from the Materials Project, and the Materials Project or the COD lists a sample in its space group.", "No moments survive from a start with parallel spins.", "The band gap is direct, at Γ."]}, "run_times": {"relaxation_and_ground_state": ["r²SCAN+rVV10 single point (20 atoms, 25 k-points, spin-polarised): 15 s on 4 vCPUs (AMD EPYC).", "r²SCAN+rVV10 single point (20 atoms, 108 k-points): 10 s on 16 vCPUs (AMD EPYC).", "r²SCAN+rVV10 relaxation (20 atoms, 25 k-points, 5 steps): 8 s on 16 vCPUs (AMD EPYC).", "r²SCAN+rVV10 single point with band energies (20 atoms, 25 k-points, bands at 26 k-points): 10 s on 16 vCPUs (AMD EPYC).", "r²SCAN+rVV10 single point with band energies (20 atoms, 25 k-points, bands at 3 k-points): 9 s on 4 vCPUs (AMD EPYC).", "Together these used 9.1 vCPU-minutes."]}}